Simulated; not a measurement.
{"formula": "InBr3", "space_group": "C2/m", "property": "relaxed structure and ground state", "method": {"name": "r²SCAN+D3", "program": "dft", "in_general": "The crystal is relaxed with density functional theory in a plane-wave PAW code, using r²SCAN+D3, with spin. That is r²SCAN, a meta-GGA functional, with the D3(BJ) correction for dispersion forces. DFT starts from a learned potential's guess (PET-MAD or PET-OMat) where that lies near the starting structure, and from the starting structure too where the guess goes far. A few collinear magnetic orders are tried wherever a moment survives, and the relaxation keeps the starting symmetry unless such an order lowers it. All this is at 0 K, for perfectly ordered crystals, without zero-point energy, spin–orbit coupling or a Hubbard U. D3 adds an attraction between pairs of atoms, whose strength goes by their elements and their numbers of neighbours. It is used with Becke–Johnson damping and without its three-body term. D4 has one, but its pair terms differ too, since they depend on charges and have other fitted numbers. In the binding between layers, chains or molecules, that difference outweighed the triples in about half of 38 crystals that we compared. For some elements the pairs' strength can change abruptly with the number of neighbours, which put steps of up to 75 meV per atom in the energies of their measured crystals as we scaled the cells. Such steps turned up with Cr, Mn, Fe, Co, Ni, Ge, Mo, Tc, Ru, Pd, In, Sn, W, Re, Tl and Pb, though seldom with some of them."}, "notes": ["The dispersion term of r²SCAN+D3 can change abruptly with an atom's number of neighbours. As we scaled measured crystals' cells, this put steps of up to 5 meV per atom in the energies of some with In. We didn't check this crystal or its elements' references for such a step. One could make its cell and energy wrong."], "structure": {"cell": {"a": 6.751, "b": 11.684, "c": 6.726, "beta": 109.07}, "sites": [["In", "4g", 0, 0.1665, 0], ["Br", "4i", 0.2298, 0, 0.246], ["Br", "8j", 0.2472, 0.1737, 0.7573]], "relaxed_in": "r²SCAN+D3", "starting_structure": "a measured one from the Crystallography Open Database", "before_relaxation": {"space_group": "C2/m", "cell": {"a": 6.646, "b": 11.641, "c": 6.633, "beta": 108.99}, "sites": [["In", "4g", 0, 0.1666, 0], ["Br", "4i", 0.2309, 0, 0.2462], ["Br", "8j", 0.2466, 0.1746, 0.7579]]}}, "values": {"volume_Å3_per_atom": 31.34, "density_g_per_cm3": 4.7, "formation_energy_eV_per_atom": -1.015, "band_gap_eV": 3.06, "least_direct_gap_eV": 3.17, "magnetic_order": "none"}, "measured": ["Measured at an unlisted temperature: a = 6.646 Å, b = 11.641 Å, c = 6.633 Å and β = 108.99° (Staffel and Meyer, Zeitschrift für anorganische und allgemeine Chemie 563, 27, 1988; COD 1539511). The relaxed volume is 3.3% larger. In the measured cell, the relaxed fractional coordinates put every atom within 0.02 Å of its measured place."], "notes_on_the_results": {"notes": ["Relaxed InBr₃: space group C2/m, 8 atoms in the primitive cell, 31.34 Å³ per atom, 4.70 g/cm³", "Neighbours: In has 6 Br at 2.69 Å [InBr₆ octahedron]. Br1 has 2 In at 2.69 Å (93° apart). Br2 has 2 In at 2.69 Å (93° apart). The shortest In–In distance is 3.89 Å.", "The strongest bonds, judged by their lengths, form layers, and the shortest contact between those is Br–Br at 3.90 Å.", "Formation energy: −1.015 eV per atom, from fcc In (space group Fm-3m, not its usual form) and solid Br₂ (space group Cmce).", "Magnetism: no moments survive from a start with parallel spins.", "Band gap (r²SCAN+D3): 3.06 eV, indirect, from the zone-boundary point k = (0, 1, 0) to Γ. The least direct gap is 3.17 eV, at Γ. Here k is in the reciprocal axes of the conventional cell."]}, "run_times": {"this_calculation": ["r²SCAN+D3 single point (8 atoms, 32 k-points, spin-polarised): 15 s on 4 vCPUs (AMD EPYC).", "r²SCAN+D3 relaxation (8 atoms, 32 k-points, 6 steps): 18 s on 4 vCPUs (AMD EPYC).", "r²SCAN+D3 relaxation (8 atoms, 180 k-points, 2 steps): 6 s on 16 vCPUs (Intel Xeon).", "r²SCAN+D3 single point with band energies, 2 runs (8 atoms, 36 k-points): 7 s (bands at 10 k-points) and 18 s (bands at 68 k-points) on 4 vCPUs (AMD EPYC).", "s-dftd3, D3 dispersion energies at several volumes (8 atoms): 1 s on 4 vCPUs (AMD EPYC).", "Together these used 5.5 vCPU-minutes."]}}